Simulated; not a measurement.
{"series": "Ir(acac)2* (acac is acetylacetonate, C5H7O2), on the clean faces of conductors", "what_changes": "the face", "about": "These values are gathered from the members' own records, and the series may have further members that aren't given here. A pair of members is compared in the methods that have both. The methods disagree on it if two put it in opposite orders, each by more than any stated margin, and it's otherwise too close to tell if one is within that margin. Signs are counted likewise. A percentage is null where the mean size is within the margin. Agreement between methods doesn't show that they're right.", "quantities": [{"quantity": "the energy of Ir(solid) + 10 CH4(g) + 4 H2O(g) → Ir(acac)2* + 17 H2(g), in eV", "methods_and_checks": ["Plane-wave PAW DFT. rev-vdW-DF2 made the structures and vibrations, from starts that learned potentials proposed, and r²SCAN+rVV10, optB88-vdW and RPBE are single points on those structures. optB88-vdW is close kin to rev-vdW-DF2, so their agreement shows little, and RPBE has no dispersion, so it binds large fragments too weakly. A star marks what is adsorbed. Each fragment is alone in its cell on a clean face, where a film that grows is crowded and rough. Energies are electronic, with no zero-point energy unless they say so. Against 9 binding energies of H, O and small molecules on Ru, Rh and Ir, derived from measurements, the mean absolute error was 0.33 eV (29% of the mean size) in rev-vdW-DF2, 0.49 (43%) in r²SCAN+rVV10, 0.33 (29%) in optB88-vdW and 0.29 (25%) in RPBE. In rev-vdW-DF2, all of them were too strong. RPBE's error is mostly that of NH₃ and two alkanes, which it binds too weakly or not at all. In rev-vdW-DF2, 7 differences between them of over 0.2 eV (0.61 on average) were 25% off, and 100% had the right sign. So rev-vdW-DF2 missed our pass mark (0.2 eV and 25%, with differences under 50% off and 85% right in sign). Trends between faces are barely tested. No measured case had a halogen, a precursor or a large ligand, or was on Mo or a compound. In all 26 whole reactions that were checked against tabulated enthalpies (of metal halides, carbonyls and RuO₄), all four methods put the way from the gaseous precursor to the film too far uphill, by a mean 1.6 to 1.9 eV a molecule (47% to 57% of the mean size). Their spread doesn't show this error, and how it's shared among the steps is unknown."], "members": [{"member": "Ir(100)", "rev-vdW-DF2": 8.27, "r²SCAN+rVV10": 8.96, "optB88-vdW": 7.98, "RPBE": 13.21}, {"member": "Ir(111)", "rev-vdW-DF2": 9.86, "r²SCAN+rVV10": 10.59, "optB88-vdW": 9.37, "RPBE": 14.65}, {"member": "Ir(211)", "rev-vdW-DF2": 7.49, "r²SCAN+rVV10": 8.09, "optB88-vdW": 7.23, "RPBE": 12.05}, {"member": "IrAl(110)", "rev-vdW-DF2": 9.7, "r²SCAN+rVV10": 10.72, "optB88-vdW": 9.29, "RPBE": 14.39}, {"member": "IrSi(011)", "rev-vdW-DF2": 8.52, "r²SCAN+rVV10": 9.34, "optB88-vdW": 8.0, "RPBE": 12.45}], "agreement": {"margin": 0.05, "all methods but RPBE": {"on_each_member's_sign": {"agree": 5, "disagree": 0}, "on_each_pair's_order": {"agree": 8, "disagree": 1, "too_close_to_tell": 1}}, "all methods": {"on_each_member's_sign": {"agree": 5, "disagree": 0}, "on_each_pair's_order": {"agree": 8, "disagree": 2}}, "r²SCAN+rVV10 against rev-vdW-DF2": {"on_each_member's_sign": {"agree": 5, "disagree": 0}, "on_each_pair's_order": {"agree": 9, "disagree": 1}, "mean_difference": 0.772, "mean_absolute_difference_as_percent_of_the_mean_size": 8.8, "mean_absolute_difference_in_changes_between_members_as_percent_of_their_mean_size": 15.7}, "optB88-vdW against rev-vdW-DF2": {"on_each_member's_sign": {"agree": 5, "disagree": 0}, "on_each_pair's_order": {"agree": 9, "disagree": 0, "too_close_to_tell": 1}, "mean_difference": -0.394, "mean_absolute_difference_as_percent_of_the_mean_size": 4.5, "mean_absolute_difference_in_changes_between_members_as_percent_of_their_mean_size": 11.7}, "RPBE against rev-vdW-DF2": {"on_each_member's_sign": {"agree": 5, "disagree": 0}, "on_each_pair's_order": {"agree": 9, "disagree": 1}, "mean_difference": 4.58, "mean_absolute_difference_as_percent_of_the_mean_size": 52.3, "mean_absolute_difference_in_changes_between_members_as_percent_of_their_mean_size": 36.5}}}]}